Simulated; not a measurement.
{"formula": "Pt6TlSn", "space_group": "P4/mmm", "property": "Bader charges", "method": {"name": "r²SCAN, with Bader's analysis of the density", "program": "our DFT code", "known_error": "In our tests on over 100 crystals, our DFT code's and VASP's mean charges of an element differed by 0.01 e in the median, and by about 0.3 e at most, in perchlorates, where our DFT code's match a calculation with all the electrons."}, "notes": ["Sites are numbered by element in the order of the structure's list, and are given only where an element's atoms differ by 0.05 e or more.", "A Bader charge is not an oxidation state: in a salt it's usually smaller, and in an alloy it also counts how the atoms share the space.", "Our own script averages the atoms' charges, and gives any maximum of the density on a bond between two like atoms of a non-metal or metalloid to those atoms.", "Electrons between the atoms, as in an electride, count as an atom's unless the density has a maximum there.", "The values leave out spin–orbit coupling."], "values": {"mean_charges_e": {"Pt": -0.33, "Tl": 0.69, "Sn": 1.28}, "charges_of_unlike_sites_e": {"Pt1": -0.27, "Pt2": -0.37, "Pt3": -0.33}, "mean_basin_volumes_Å3": {"Pt": 17.2, "Tl": 15.6, "Sn": 13.3}}, "structure": {"cell": {"a": 4.045, "c": 8.078}, "sites": [["Pt", "1a", 0, 0, 0], ["Pt", "1b", 0, 0, 0.5], ["Pt", "4i", 0, 0.5, 0.2565], ["Tl", "1c", 0.5, 0.5, 0], ["Sn", "1d", 0.5, 0.5, 0.5]], "relaxed_in": "r²SCAN", "starting_structure": "a calculated one from the Alexandria database"}, "ground_state": {"method": "r²SCAN", "program": "our DFT code", "energy_above_hull_meV_per_atom": 7, "magnetic_order": "none"}, "run_times": {"this_property": ["Our DFT code, r²SCAN single point with Bader charges (8 atoms, 648 k-points): 9 s on 4 vCPUs (AMD EPYC)."]}}